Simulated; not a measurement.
{"material": "amorphous Nd₀.₈B₀.₂O₁.₂₉N₀.₁₄ on Ge", "family": "amorphous insulators on silicon, germanium and other cubic channels", "design": {"channel": "Ge", "host": "Nd", "guest": "B", "share": 0.2, "nitrogen": 0.1}, "what": "one periodic stack of amorphous Nd₀.₈B₀.₂O₁.₂₉N₀.₁₄ and Ge(001), with two interfaces", "formula": "Nd40B10Ge88N8O79", "method": "A stack is periodic, with two abrupt interfaces on Ge(001), and has no native oxide, interlayer, hydrogen or fixed charge. The insulator has just enough extra anions to take the electrons of the faces' cut bonds. The insulator was melted and quenched between the faces by the learned potential PET-MAD, with every mass set to 25 u, under restraints that keep the channel whole, its back bonds free of anions, the anions apart and the film unpolarised. Then r²SCAN relaxed it for up to about eight steps at one k-point, with the channel's inner planes held, and lined up the two sides by the potentials at their atoms. The insulator's edges are medians over 6 cells of the glass alone, which PET-MAD quenched and r²SCAN relaxed. They are from PBE0 with 1/ε∞ of exact exchange, in one snapshot of PET-MAD's zero-point and 300 K vibrations. The channel's edges are HSE06's at r²SCAN's lattice, with the valence edge raised as spin–orbit coupling raises r²SCAN's. The code is our DFT code, but for the channel's lattice and spin–orbit shift and the glass's ε∞, which are VASP's.", "check_against_measurements": {"summary": "This method failed its check, against internal photoemission from one group on 12 channels and photoemission from seven groups on silicon. Between channels, a change in the insulator's conduction edge over the channel's valence edge was 0.68 eV off (root mean square), where 0.5 was allowed and predicting no change gives 0.70. A change of insulator was 0.69 eV off for electrons, against 0.64, and 0.87 for holes, against 0.92. Without silica, both were about twice as far off as predicting no change. Against internal photoemission, the conduction edges of insulators other than silica lay 0.5 eV too low on silicon, on average, and 0.5 eV too high on germanium. Barriers for holes were 0.7 eV too high on average, and Al₂O₃'s and HfO₂'s on silicon 0.9 to 2.3 eV too high. Nine of the alloy channels weren't compared, SiGe among them. The channel's gap, which the barrier for electrons subtracts, is unchecked, as are the density, the permittivity and the bonds.", "properties": {}}, "known_limit": "Where our DFT code holds a lanthanide's 4f shell in the core, it uses pslibrary's PAW files with an added f projector. That projector was set by agreement with VASP, so a repeat in VASP isn't wholly independent.", "caveats": ["The potential feels no long-range field, and it sets where the ions near the interface end up, and so the interface's dipole. Melting eight pairs again in r²SCAN moved their mean barriers by up to 0.7 eV, and the standard errors leave that out.", "A stack has a gap if r²SCAN gives it over 0.3 eV at its one k-point. The others are averaged in, and the mean is unsound if they are the majority.", "The learned potential treated Nd as La. DFT has Nd with its 4f shell in the core, so the edges leave out any 4f levels.", "By our own rule, a cell is partly crystallised if its cations' strongest Bragg peak is over half a perfect crystal's. Glassy ones have 0.15 to 0.4 of it, and some lie between.", "The hybrid's gaps of these glasses can miss those of real films by about 2 eV either way. Silica's is 9.9 eV against a measured 8.9 (Afanas'ev and Stesmans, 2000)."], "this_stack": {"electron_barrier_ev": 2.196, "hole_barrier_ev": 1.852, "r2scan_gap_at_one_k_point_ev": 0.363}, "mean_of_all_stacks": {"electron_barrier_ev": null, "hole_barrier_ev": null, "percent_with_a_gap": 40.0}, "partly_crystallised": false, "strongest_bragg_peak_of_the_cations": 0.242, "mean_atom_of_the_channel_faces": {"bonds_to_insulator_anions": 1.938, "bonds_to_insulator_cations": 0.0, "bonds_along_the_face": 0.0, "share_with_under_four_bonds": 0.062}, "largest_force_left_ev_angstrom": 0.647, "quench_ps": 14.4, "structure_from_learned_potential": {"lattice_angstrom": [[11.361, 0.0, 0.0], [0.0, 11.361, 0.0], [0.0, 0.0, 33.205]], "sites_fractional": [["Ge", 0.9873, 0.9857, 0.4295], ["Ge", 0.2832, 0.2788, 0.4368], ["Ge", 0.0274, 0.5235, 0.4314], ["Ge", 0.2372, 0.7364, 0.4296], ["Ge", 0.5208, 0.014, 0.4214], ["Ge", 0.7278, 0.2203, 0.4318], ["Ge", 0.4693, 0.4894, 0.432], ["Ge", 0.7739, 0.7765, 0.4257], ["Ge", 0.1363, 0.3756, 0.3904], ["Ge", 0.3746, 0.1368, 0.3866], ["Ge", 0.1315, 0.8802, 0.3866], ["Ge", 0.3706, 0.6226, 0.3855], ["Ge", 0.6215, 0.3787, 0.3907], ["Ge", 0.8751, 0.1261, 0.3871], ["Ge", 0.6335, 0.8762, 0.3816], ["Ge", 0.8759, 0.6199, 0.3879], ["Ge", 0.0039, 0.2542, 0.3455], ["Ge", 0.2544, 0.0052, 0.3437], ["Ge", 0.0018, 0.7508, 0.3444], ["Ge", 0.2481, 0.4987, 0.3424], ["Ge", 0.5031, 0.2551, 0.3436], ["Ge", 0.7555, 0.0045, 0.341], ["Ge", 0.4997, 0.7488, 0.3432], ["Ge", 0.749, 0.4965, 0.3449], ["Ge", 0.125, 0.125, 0.2994], ["Ge", 0.375, 0.375, 0.2994], ["Ge", 0.125, 0.625, 0.2994], ["Ge", 0.375, 0.875, 0.2994], ["Ge", 0.625, 0.125, 0.2994], ["Ge", 0.875, 0.375, 0.2994], ["Ge", 0.625, 0.625, 0.2994], ["Ge", 0.875, 0.875, 0.2994], ["Ge", 0.0, 0.0, 0.2566], ["Ge", 0.25, 0.25, 0.2566], ["Ge", 0.0, 0.5, 0.2566], ["Ge", 0.25, 0.75, 0.2566], ["Ge", 0.5, 0.0, 0.2566], ["Ge", 0.75, 0.25, 0.2566], ["Ge", 0.5, 0.5, 0.2566], ["Ge", 0.75, 0.75, 0.2566], ["Ge", 0.125, 0.375, 0.2138], ["Ge", 0.375, 0.125, 0.2138], ["Ge", 0.125, 0.875, 0.2138], ["Ge", 0.375, 0.625, 0.2138], ["Ge", 0.625, 0.375, 0.2138], ["Ge", 0.875, 0.125, 0.2138], ["Ge", 0.625, 0.875, 0.2138], ["Ge", 0.875, 0.625, 0.2138], ["Ge", 0.0, 0.25, 0.1711], ["Ge", 0.25, 0.0, 0.1711], ["Ge", 0.0, 0.75, 0.1711], ["Ge", 0.25, 0.5, 0.1711], ["Ge", 0.5, 0.25, 0.1711], ["Ge", 0.75, 0.0, 0.1711], ["Ge", 0.5, 0.75, 0.1711], ["Ge", 0.75, 0.5, 0.1711], ["Ge", 0.125, 0.125, 0.1283], ["Ge", 0.375, 0.375, 0.1283], ["Ge", 0.125, 0.625, 0.1283], ["Ge", 0.375, 0.875, 0.1283], ["Ge", 0.625, 0.125, 0.1283], ["Ge", 0.875, 0.375, 0.1283], ["Ge", 0.625, 0.625, 0.1283], ["Ge", 0.875, 0.875, 0.1283], ["Ge", 0.0066, 0.998, 0.0857], ["Ge", 0.2511, 0.2497, 0.0878], ["Ge", 0.0014, 0.4974, 0.0861], ["Ge", 0.2535, 0.7522, 0.0826], ["Ge", 0.5041, 0.9951, 0.0844], ["Ge", 0.7552, 0.2465, 0.0838], ["Ge", 0.4991, 0.5022, 0.0845], ["Ge", 0.7494, 0.7495, 0.0865], ["Ge", 0.1199, 0.3648, 0.0454], ["Ge", 0.3789, 0.1297, 0.0462], ["Ge", 0.1432, 0.8925, 0.0396], ["Ge", 0.3777, 0.6266, 0.0385], ["Ge", 0.6329, 0.3814, 0.0434], ["Ge", 0.8964, 0.1312, 0.042], ["Ge", 0.632, 0.8705, 0.041], ["Ge", 0.8762, 0.6249, 0.0455], ["Ge", 0.0169, 0.2502, 0.9925], ["Ge", 0.241, 0.0531, 0.9965], ["Ge", 0.997, 0.765, 0.0091], ["Ge", 0.2596, 0.4726, 0.0034], ["Ge", 0.4912, 0.2669, 0.004], ["Ge", 0.7908, 0.9782, 0.0042], ["Ge", 0.5281, 0.7267, 0.9952], ["Ge", 0.7427, 0.5193, 0.9994], ["O", 0.081, 0.7879, 0.6663], ["O", 0.4949, 0.7917, 0.949], ["O", 0.5572, 0.214, 0.534], ["Nd", 0.8703, 0.8547, 0.908], ["Nd", 0.5309, 0.9156, 0.6084], ["O", 0.7487, 0.0174, 0.9558], ["O", 0.638, 0.1698, 0.872], ["O", 0.6642, 0.2732, 0.7247], ["O", 0.8019, 0.4507, 0.957], ["N", 0.1421, 0.1603, 0.9731], ["Nd", 0.0067, 0.146, 0.8993], ["Nd", 0.2066, 0.4512, 0.5961], ["O", 0.2162, 0.2107, 0.4796], ["O", 0.5286, 0.118, 0.7904], ["Nd", 0.7348, 0.7746, 0.6908], ["Nd", 0.5029, 0.2799, 0.6023], ["Nd", 0.6811, 0.1068, 0.6822], ["O", 0.0977, 0.5901, 0.5334], ["Nd", 0.4048, 0.915, 0.7173], ["O", 0.5668, 0.4469, 0.6437], ["O", 0.8856, 0.8569, 0.9865], ["O", 0.2585, 0.9584, 0.5409], ["O", 0.4295, 0.3716, 0.8829], ["O", 0.8474, 0.2408, 0.6497], ["Nd", 0.8486, 0.7498, 0.589], ["Nd", 0.679, 0.2724, 0.7919], ["Nd", 0.0046, 0.2271, 0.4993], ["N", 0.9034, 0.7745, 0.7429], ["O", 0.8024, 0.9403, 0.575], ["O", 0.8817, 0.3873, 0.8024], ["Nd", 0.4252, 0.1665, 0.8466], ["Nd", 0.9413, 0.0497, 0.6131], ["Nd", 0.4751, 0.7765, 0.506], ["O", 0.7914, 0.2509, 0.48], ["Nd", 0.3995, 0.0977, 0.5084], ["Nd", 0.017, 0.2739, 0.6976], ["O", 0.4497, 0.9831, 0.8755], ["Nd", 0.2695, 0.2924, 0.9244], ["O", 0.324, 0.3318, 0.6306], ["O", 0.6024, 0.6199, 0.7081], ["O", 0.0986, 0.3396, 0.8867], ["B", 0.7554, 0.7249, 0.5088], ["O", 0.3465, 0.0263, 0.9584], ["O", 0.2739, 0.7721, 0.4797], ["Nd", 0.4105, 0.5444, 0.6805], ["O", 0.0369, 0.5414, 0.8444], ["O", 0.846, 0.9588, 0.6705], ["Nd", 0.2033, 0.6667, 0.8316], ["O", 0.1068, 0.6525, 0.4456], ["O", 0.2243, 0.9867, 0.7389], ["O", 0.8715, 0.6557, 0.8964], ["O", 0.6167, 0.7331, 0.8177], ["O", 0.0471, 0.4162, 0.6398], ["O", 0.3455, 0.1137, 0.5792], ["O", 0.0402, 0.8177, 0.5758], ["Nd", 0.5509, 0.686, 0.8831], ["O", 0.6599, 0.7624, 0.6236], ["O", 0.6998, 0.7585, 0.4731], ["O", 0.6212, 0.1079, 0.6152], ["B", 0.7581, 0.1555, 0.8795], ["Nd", 0.2659, 0.1356, 0.6546], ["O", 0.2208, 0.8017, 0.9614], ["Nd", 0.6812, 0.9365, 0.8253], ["O", 0.0654, 0.0927, 0.6685], ["Nd", 0.5756, 0.5918, 0.5912], ["O", 0.8146, 0.0509, 0.8756], ["O", 0.5001, 0.3795, 0.8162], ["O", 0.2624, 0.2219, 0.8018], ["Nd", 0.0743, 0.8054, 0.5097], ["O", 0.5438, 0.9578, 0.5377], ["B", 0.4387, 0.4427, 0.847], ["N", 0.9215, 0.4437, 0.7305], ["O", 0.5941, 0.921, 0.6917], ["O", 0.4308, 0.7443, 0.5761], ["O", 0.8173, 0.2553, 0.8922], ["O", 0.0206, 0.0232, 0.4803], ["O", 0.5272, 0.5733, 0.4727], ["O", 0.4636, 0.4433, 0.56], ["Nd", 0.2163, 0.7962, 0.6141], ["O", 0.6657, 0.523, 0.8713], ["O", 0.9894, 0.1104, 0.7568], ["Nd", 0.7197, 0.4564, 0.6935], ["Nd", 0.0862, 0.3635, 0.8162], ["Nd", 0.6525, 0.3662, 0.9128], ["B", 0.149, 0.7263, 0.9437], ["Nd", 0.0346, 0.5986, 0.6905], ["N", 0.8697, 0.8219, 0.821], ["O", 0.2147, 0.2674, 0.7083], ["O", 0.8983, 0.1863, 0.5586], ["O", 0.0454, 0.9541, 0.9049], ["O", 0.5382, 0.2212, 0.9558], ["O", 0.716, 0.4448, 0.5655], ["Nd", 0.0271, 0.9326, 0.7107], ["Nd", 0.1667, 0.0403, 0.8019], ["O", 0.0078, 0.4578, 0.4813], ["O", 0.625, 0.1062, 0.4507], ["N", 0.4025, 0.3644, 0.4583], ["O", 0.2228, 0.8647, 0.8327], ["O", 0.8728, 0.7247, 0.5156], ["Nd", 0.3885, 0.2523, 0.7439], ["Nd", 0.5513, 0.9984, 0.9336], ["O", 0.1552, 0.6878, 0.9047], ["O", 0.9947, 0.1626, 0.8248], ["O", 0.2292, 0.1242, 0.8801], ["O", 0.0446, 0.3911, 0.5462], ["B", 0.8533, 0.4416, 0.7655], ["B", 0.0525, 0.4891, 0.5202], ["Nd", 0.7133, 0.0751, 0.5333], ["O", 0.1531, 0.0471, 0.596], ["O", 0.4413, 0.1227, 0.693], ["B", 0.2646, 0.6537, 0.7462], ["O", 0.4467, 0.9437, 0.461], ["O", 0.4408, 0.4407, 0.7332], ["O", 0.7341, 0.4876, 0.7685], ["B", 0.9251, 0.1278, 0.7916], ["O", 0.6671, 0.858, 0.8886], ["O", 0.2368, 0.6007, 0.6402], ["Nd", 0.2503, 0.9224, 0.9018], ["Nd", 0.5978, 0.3999, 0.5092], ["Nd", 0.5254, 0.5814, 0.7778], ["O", 0.8068, 0.1089, 0.7933], ["Nd", 0.8797, 0.3668, 0.5967], ["B", 0.8905, 0.8022, 0.7817], ["O", 0.0452, 0.6861, 0.9651], ["O", 0.8474, 0.6108, 0.6562], ["O", 0.6787, 0.6992, 0.5394], ["O", 0.1923, 0.4716, 0.9555], ["O", 0.3472, 0.9148, 0.6495], ["B", 0.2485, 0.0385, 0.5715], ["Nd", 0.0089, 0.5169, 0.9173], ["N", 0.1646, 0.6036, 0.7582], ["N", 0.3974, 0.561, 0.8425], ["Nd", 0.8278, 0.6062, 0.8329], ["N", 0.3701, 0.6998, 0.7365], ["O", 0.6292, 0.6128, 0.9769], ["O", 0.8889, 0.8689, 0.4442], ["O", 0.375, 0.3674, 0.9877]]}, "structure_after_r2scan": {"lattice_angstrom": [[11.361, 0.0, 0.0], [0.0, 11.361, 0.0], [0.0, 0.0, 33.205]], "sites_fractional": [["Ge", 0.9787, 0.9835, 0.4271], ["Ge", 0.2793, 0.274, 0.4356], ["Ge", 0.0255, 0.5215, 0.4274], ["Ge", 0.2326, 0.7344, 0.4282], ["Ge", 0.5145, 0.0137, 0.422], ["Ge", 0.7215, 0.2194, 0.43], ["Ge", 0.4651, 0.4897, 0.4297], ["Ge", 0.7708, 0.7728, 0.4257], ["Ge", 0.1351, 0.3733, 0.3885], ["Ge", 0.3728, 0.1339, 0.3859], ["Ge", 0.1279, 0.8802, 0.3866], ["Ge", 0.3672, 0.6235, 0.3841], ["Ge", 0.6182, 0.3794, 0.3903], ["Ge", 0.8677, 0.1239, 0.3852], ["Ge", 0.6288, 0.8747, 0.3828], ["Ge", 0.8705, 0.6181, 0.387], ["Ge", 0.0011, 0.2519, 0.3443], ["Ge", 0.2524, 0.0031, 0.3429], ["Ge", 0.0004, 0.7495, 0.3442], ["Ge", 0.2477, 0.4976, 0.3412], ["Ge", 0.5015, 0.2538, 0.3431], ["Ge", 0.7502, 0.0, 0.3403], ["Ge", 0.4985, 0.7482, 0.3425], ["Ge", 0.7466, 0.4943, 0.3436], ["Ge", 0.125, 0.125, 0.2994], ["Ge", 0.375, 0.375, 0.2994], ["Ge", 0.125, 0.625, 0.2994], ["Ge", 0.375, 0.875, 0.2994], ["Ge", 0.625, 0.125, 0.2994], ["Ge", 0.875, 0.375, 0.2994], ["Ge", 0.625, 0.625, 0.2994], ["Ge", 0.875, 0.875, 0.2994], ["Ge", 0.0, 0.0, 0.2566], ["Ge", 0.25, 0.25, 0.2566], ["Ge", 0.0, 0.5, 0.2566], ["Ge", 0.25, 0.75, 0.2566], ["Ge", 0.5, 0.0, 0.2566], ["Ge", 0.75, 0.25, 0.2566], ["Ge", 0.5, 0.5, 0.2566], ["Ge", 0.75, 0.75, 0.2566], ["Ge", 0.125, 0.375, 0.2138], ["Ge", 0.375, 0.125, 0.2138], ["Ge", 0.125, 0.875, 0.2138], ["Ge", 0.375, 0.625, 0.2138], ["Ge", 0.625, 0.375, 0.2138], ["Ge", 0.875, 0.125, 0.2138], ["Ge", 0.625, 0.875, 0.2138], ["Ge", 0.875, 0.625, 0.2138], ["Ge", 0.0, 0.25, 0.1711], ["Ge", 0.25, 0.0, 0.1711], ["Ge", 0.0, 0.75, 0.1711], ["Ge", 0.25, 0.5, 0.1711], ["Ge", 0.5, 0.25, 0.1711], ["Ge", 0.75, 0.0, 0.1711], ["Ge", 0.5, 0.75, 0.1711], ["Ge", 0.75, 0.5, 0.1711], ["Ge", 0.125, 0.125, 0.1283], ["Ge", 0.375, 0.375, 0.1283], ["Ge", 0.125, 0.625, 0.1283], ["Ge", 0.375, 0.875, 0.1283], ["Ge", 0.625, 0.125, 0.1283], ["Ge", 0.875, 0.375, 0.1283], ["Ge", 0.625, 0.625, 0.1283], ["Ge", 0.875, 0.875, 0.1283], ["Ge", 0.0061, 0.9988, 0.0851], ["Ge", 0.2524, 0.2461, 0.0868], ["Ge", 0.9951, 0.5033, 0.0861], ["Ge", 0.2509, 0.755, 0.0822], ["Ge", 0.5017, 0.9969, 0.084], ["Ge", 0.749, 0.2518, 0.0839], ["Ge", 0.4963, 0.5047, 0.0841], ["Ge", 0.7503, 0.7487, 0.0858], ["Ge", 0.1268, 0.3817, 0.0466], ["Ge", 0.3764, 0.1268, 0.0424], ["Ge", 0.1394, 0.8945, 0.0376], ["Ge", 0.376, 0.6308, 0.037], ["Ge", 0.6246, 0.3824, 0.042], ["Ge", 0.8751, 0.1222, 0.0416], ["Ge", 0.63, 0.8706, 0.041], ["Ge", 0.8736, 0.6262, 0.0414], ["Ge", 0.0344, 0.2273, 0.0079], ["Ge", 0.2405, 0.0469, 0.9908], ["Ge", 0.9938, 0.7719, 0.0064], ["Ge", 0.2631, 0.4757, 0.0001], ["Ge", 0.4863, 0.2682, 0.001], ["Ge", 0.7793, 0.9716, 0.9997], ["Ge", 0.5257, 0.7351, 0.994], ["Ge", 0.7329, 0.5187, 0.9973], ["O", 0.0899, 0.7735, 0.6762], ["O", 0.4928, 0.8024, 0.9482], ["O", 0.5126, 0.2104, 0.5346], ["Nd", 0.8551, 0.8749, 0.9047], ["Nd", 0.4976, 0.909, 0.6038], ["O", 0.735, 0.0109, 0.9517], ["O", 0.6171, 0.1635, 0.8723], ["O", 0.6709, 0.257, 0.715], ["O", 0.7819, 0.4432, 0.9551], ["N", 0.135, 0.1643, 0.9735], ["Nd", 0.9899, 0.1634, 0.8824], ["Nd", 0.2095, 0.4453, 0.5899], ["O", 0.2156, 0.2037, 0.478], ["O", 0.5103, 0.1302, 0.7846], ["Nd", 0.7059, 0.7698, 0.6886], ["Nd", 0.486, 0.2749, 0.6059], ["Nd", 0.6513, 0.094, 0.6763], ["O", 0.1149, 0.575, 0.5254], ["Nd", 0.3794, 0.8825, 0.7133], ["O", 0.5405, 0.4419, 0.6447], ["O", 0.8861, 0.8631, 0.9814], ["O", 0.2129, 0.9353, 0.5357], ["O", 0.4061, 0.3705, 0.8834], ["O", 0.8426, 0.2503, 0.6404], ["Nd", 0.8269, 0.7662, 0.5867], ["Nd", 0.6544, 0.2692, 0.7813], ["Nd", 0.9867, 0.2251, 0.4972], ["N", 0.8809, 0.7715, 0.7375], ["O", 0.8086, 0.948, 0.5678], ["O", 0.8673, 0.43, 0.808], ["Nd", 0.4084, 0.1809, 0.8411], ["Nd", 0.9192, 0.0704, 0.6112], ["Nd", 0.4751, 0.7707, 0.504], ["O", 0.7876, 0.25, 0.4769], ["Nd", 0.3706, 0.0781, 0.5112], ["Nd", 0.0124, 0.2988, 0.6849], ["O", 0.4288, 0.9942, 0.8694], ["Nd", 0.2454, 0.2969, 0.9212], ["O", 0.2933, 0.2866, 0.6151], ["O", 0.5759, 0.6183, 0.7066], ["O", 0.0781, 0.3537, 0.8873], ["B", 0.7467, 0.7138, 0.5088], ["O", 0.3366, 0.0496, 0.9494], ["O", 0.2743, 0.76, 0.4778], ["Nd", 0.3973, 0.5266, 0.687], ["O", 0.0446, 0.5649, 0.8426], ["O", 0.8294, 0.9478, 0.6621], ["Nd", 0.2082, 0.6789, 0.8302], ["O", 0.0992, 0.6533, 0.442], ["O", 0.2369, 0.014, 0.7301], ["O", 0.8737, 0.6762, 0.8956], ["O", 0.6055, 0.7315, 0.8159], ["O", 0.0359, 0.4236, 0.631], ["O", 0.3247, 0.0535, 0.5798], ["O", 0.0326, 0.7654, 0.5783], ["Nd", 0.5351, 0.6959, 0.8804], ["O", 0.6386, 0.7639, 0.6217], ["O", 0.6944, 0.7502, 0.4725], ["O", 0.6157, 0.1007, 0.6063], ["B", 0.7377, 0.1552, 0.877], ["Nd", 0.2463, 0.114, 0.6509], ["O", 0.2066, 0.846, 0.9565], ["Nd", 0.6649, 0.9403, 0.8217], ["O", 0.0417, 0.1029, 0.6671], ["Nd", 0.5516, 0.5901, 0.5932], ["O", 0.7995, 0.0554, 0.8689], ["O", 0.5098, 0.3864, 0.8231], ["O", 0.2546, 0.2259, 0.7948], ["Nd", 0.0736, 0.7771, 0.5123], ["O", 0.5326, 0.952, 0.5354], ["B", 0.4315, 0.4462, 0.8497], ["N", 0.9115, 0.4251, 0.7343], ["O", 0.5711, 0.9179, 0.6966], ["O", 0.4238, 0.7433, 0.5697], ["O", 0.7973, 0.2548, 0.8897], ["O", 0.0132, 0.0335, 0.4752], ["O", 0.5164, 0.5709, 0.472], ["O", 0.4252, 0.4468, 0.5627], ["Nd", 0.197, 0.7666, 0.6194], ["O", 0.6547, 0.5427, 0.8763], ["O", 0.9712, 0.053, 0.7595], ["Nd", 0.699, 0.4509, 0.6926], ["Nd", 0.0692, 0.3978, 0.8053], ["Nd", 0.6381, 0.367, 0.9081], ["B", 0.1477, 0.7552, 0.9412], ["Nd", 0.9888, 0.6138, 0.7045], ["N", 0.8462, 0.8281, 0.8152], ["O", 0.2102, 0.2776, 0.6965], ["O", 0.8825, 0.1969, 0.5548], ["O", 0.0267, 0.9752, 0.8974], ["O", 0.5426, 0.2237, 0.9544], ["O", 0.6808, 0.435, 0.5668], ["Nd", 0.996, 0.9357, 0.7029], ["Nd", 0.1563, 0.0494, 0.7921], ["O", 0.0079, 0.4489, 0.4762], ["O", 0.6198, 0.1073, 0.4489], ["N", 0.3938, 0.3673, 0.455], ["O", 0.2098, 0.879, 0.826], ["O", 0.864, 0.7122, 0.5163], ["Nd", 0.3678, 0.2295, 0.7352], ["Nd", 0.5375, 0.0065, 0.9258], ["O", 0.1626, 0.7129, 0.9027], ["O", 0.9828, 0.1846, 0.8129], ["O", 0.2097, 0.1433, 0.8745], ["O", 0.0436, 0.3847, 0.5415], ["B", 0.8362, 0.4453, 0.7676], ["B", 0.0586, 0.478, 0.5147], ["Nd", 0.6847, 0.0868, 0.5388], ["O", 0.1238, 0.0166, 0.5963], ["O", 0.4428, 0.1365, 0.6758], ["B", 0.2456, 0.6266, 0.7497], ["O", 0.4357, 0.9447, 0.4606], ["O", 0.4594, 0.4089, 0.7371], ["O", 0.7151, 0.4805, 0.7644], ["B", 0.9079, 0.118, 0.7871], ["O", 0.6512, 0.8692, 0.8849], ["O", 0.2796, 0.5872, 0.6318], ["Nd", 0.2294, 0.9462, 0.8926], ["Nd", 0.548, 0.3988, 0.5135], ["Nd", 0.5162, 0.5723, 0.7795], ["O", 0.7887, 0.1167, 0.7895], ["Nd", 0.8691, 0.3767, 0.5897], ["B", 0.8667, 0.8053, 0.7764], ["O", 0.0567, 0.6977, 0.9637], ["O", 0.821, 0.6041, 0.6623], ["O", 0.6671, 0.6907, 0.5391], ["O", 0.1844, 0.4765, 0.9547], ["O", 0.3326, 0.8945, 0.6482], ["B", 0.2152, 0.0004, 0.5704], ["Nd", 0.022, 0.5458, 0.9105], ["N", 0.1483, 0.572, 0.762], ["N", 0.3902, 0.5645, 0.843], ["Nd", 0.8072, 0.623, 0.8352], ["N", 0.3485, 0.6802, 0.7412], ["O", 0.6204, 0.6164, 0.9772], ["O", 0.8896, 0.8606, 0.4426], ["O", 0.3673, 0.3633, 0.9834]]}, "definitions": "The barrier for holes is the channel's valence edge less the insulator's, and that for electrons is the insulator's conduction edge less the channel's. By our own rule, the glass's valence edge passes over one filled level for every 20 anions, which in oxides usually puts it 0.2 to 0.7 eV under the highest, and with nitrogen can put it further. Its conduction edge passes over up to as many empty levels that are spread over fewer than ten atoms.", "notes_on_the_results": {"why_null": "Most of this design's stacks have no gap, so charge can cross their interfaces and pin the line-up. The mean barriers are left null, as are those of each stack with no gap."}, "run_times": ["r²SCAN and HSE06 on the channel's crystal in our DFT code (8 atoms): 44 s on 16 vCPUs (Intel Xeon).", "melt, quench and vibrations of the glass with PET-MAD, 6 runs (97 atoms): 2,103 to 2,164 s each on 4 vCPUs (AMD EPYC).", "r²SCAN relaxation of the glass in our DFT code, 6 runs (97 atoms): 288 to 795 s each on 16 vCPUs (AMD EPYC).", "levels of the glass in our DFT code, once with HSE06 and twice with dielectric-dependent PBE0, 6 runs (97 atoms): 206 to 403 s each on 16 vCPUs (AMD EPYC, Intel Xeon).", "melt and quench of the insulator on the channel with PET-MAD, 10 runs (225 atoms): 506 to 1,384 s each on 16 vCPUs (AMD EPYC, Intel Xeon).", "r²SCAN relaxation of the stack in our DFT code, 10 runs (225 atoms): 424 to 738 s each on 16 vCPUs (AMD EPYC)."]}